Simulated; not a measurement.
{"material": "amorphous Nb₀.₈Ti₀.₂O₂.₀₆N₀.₂₃ on 4H-SiC", "family": "amorphous insulators on GaN and silicon carbide", "design": {"channel": "4H-SiC", "host": "Nb", "guest": "Ti", "share": 0.2, "nitrogen": 0.1}, "what": "one periodic stack of amorphous Nb₀.₈Ti₀.₂O₂.₀₆N₀.₂₃ and 4H-SiC(0001), with two interfaces", "formula": "Nb24Ti6C120H24N8O72Si120", "method": "Quenched from the melt with the learned potential PET-MAD, and partly relaxed in r²SCAN with the channel's inner planes held. The barriers use this stack's line-up, HSE06 edges for the channel, and dielectric-dependent PBE0 edges for the vibrating glass. The channel is two mirrored halves, whose backs are capped with hydrogen and face each other across a gap.", "check_against_measurements": {"summary": "Barriers for holes were compared with 18 photoemission values from three groups, mostly of simple oxides on GaN. A change of insulator within one group's values was 0.63 eV off, against 1.03 eV for predicting no change, but among the metal oxides alone it was hardly better than predicting no change. Barriers for electrons failed the same check (1.6 eV off, no better than no change), and oxynitrides, the interface's own dipole and the other properties are unchecked.", "properties": {"barrier for holes": {"bar": "missed, with an error in a change of 0.63 eV, where 0.5 was allowed and predicting no change gives 1.03", "least_change_taken_as_resolved": "0.65 eV"}}, "failed": {"barrier for electrons": "an error in a change of 1.63 eV, against a bar of 0.50 and 1.60 for predicting no change"}}, "known_limit": "Against 12 measured cases on GaN and SiC, ten of this method's conduction edges were within about 0.8 eV, as often high as low. MgO's was about 3 eV too low, and that of an oxide of Al and Ti 1.5 eV too high. So a change in the barrier for electrons between insulators was no better than predicting none.", "caveats": ["By our own rule, a cell is partly crystallised if its cations' strongest Bragg peak is over half a perfect crystal's. Glassy ones have 0.15 to 0.4 of it, and some lie between.", "The hybrid's gaps of these glasses can miss those of real films by about 2 eV either way. Silica's is 9.9 eV against a measured 8.9 (Afanas'ev and Stesmans, 2000), and MgO's barriers on GaN are 2.3 eV for holes and 0.1 for electrons, against a measured 1.2 and 2.8 (Supardan and colleagues, 2019)."], "quench_ps": 14.1, "partly_crystallised": false, "strongest_bragg_peak_of_the_cations": 0.272, "barriers_ev": {"electrons": -0.783, "holes": 2.034}, "r2scan_gap_at_one_k_point_ev": 1.626, "largest_force_left_ev_angstrom": 0.107, "structure_from_learned_potential": {"lattice_angstrom": [[9.228, 5.328, 0.0], [-9.228, 5.328, 0.0], [0.0, 0.0, 48.517]], "sites_fractional": [["Si", 0.0001, 0.4987, 0.5643], ["Si", 0.1635, 0.8323, 0.5643], ["Si", 0.9991, 0.0002, 0.5652], ["Si", 0.1665, 0.3323, 0.5651], ["Si", 0.3331, 0.6678, 0.5643], ["Si", 0.3333, 0.1699, 0.5646], ["Si", 0.4981, 0.5007, 0.5647], ["Si", 0.6651, 0.834, 0.5641], ["Si", 0.4972, 0.0012, 0.5651], ["Si", 0.6638, 0.3305, 0.566], ["Si", 0.8341, 0.6674, 0.5649], ["Si", 0.8362, 0.1665, 0.5665], ["C", 0.1657, 0.6662, 0.5516], ["C", 0.3307, 0.0005, 0.5521], ["C", 0.1655, 0.1662, 0.5518], ["C", 0.331, 0.4996, 0.5516], ["C", 0.4987, 0.8354, 0.5516], ["C", 0.501, 0.3349, 0.5518], ["C", 0.6668, 0.6667, 0.5521], ["C", 0.8333, 0.0005, 0.5522], ["C", 0.6683, 0.1663, 0.5529], ["C", 0.8317, 0.4979, 0.5526], ["C", 0.9986, 0.8346, 0.5517], ["C", 0.0001, 0.3329, 0.5523], ["Si", 0.1665, 0.6664, 0.5129], ["Si", 0.3327, 0.0001, 0.5131], ["Si", 0.1665, 0.1665, 0.513], ["Si", 0.3327, 0.4996, 0.513], ["Si", 0.4998, 0.834, 0.5129], ["Si", 0.5004, 0.3338, 0.5131], ["Si", 0.6668, 0.6665, 0.5131], ["Si", 0.8333, 0.0003, 0.5132], ["Si", 0.6673, 0.1666, 0.5136], ["Si", 0.8325, 0.4992, 0.5133], ["Si", 0.9997, 0.8339, 0.513], ["Si", 0.9999, 0.3332, 0.5132], ["C", 0.1667, 0.5, 0.5001], ["C", 0.3333, 0.8333, 0.5001], ["C", 0.1667, 1.0, 0.5001], ["C", 0.3333, 0.3333, 0.5001], ["C", 0.5, 0.6667, 0.5001], ["C", 0.5, 0.1667, 0.5001], ["C", 0.6667, 0.5, 0.5001], ["C", 0.8333, 0.8333, 0.5001], ["C", 0.6667, 1.0, 0.5001], ["C", 0.8333, 0.3333, 0.5001], ["C", 0.0, 0.6667, 0.5001], ["C", 0.0, 0.1667, 0.5001], ["Si", 0.1667, 0.5, 0.461], ["Si", 0.3333, 0.8333, 0.461], ["Si", 0.1667, 1.0, 0.461], ["Si", 0.3333, 0.3333, 0.461], ["Si", 0.5, 0.6667, 0.461], ["Si", 0.5, 0.1667, 0.461], ["Si", 0.6667, 0.5, 0.461], ["Si", 0.8333, 0.8333, 0.461], ["Si", 0.6667, 1.0, 0.461], ["Si", 0.8333, 0.3333, 0.461], ["Si", 0.0, 0.6667, 0.461], ["Si", 0.0, 0.1667, 0.461], ["C", 0.1667, 0.6667, 0.448], ["C", 0.3333, 0.0, 0.448], ["C", 0.1667, 0.1667, 0.448], ["C", 0.3333, 0.5, 0.448], ["C", 0.5, 0.8333, 0.448], ["C", 0.5, 0.3333, 0.448], ["C", 0.6667, 0.6667, 0.448], ["C", 0.8333, 0.0, 0.448], ["C", 0.6667, 0.1667, 0.448], ["C", 0.8333, 0.5, 0.448], ["C", 0.0, 0.8333, 0.448], ["C", 0.0, 0.3333, 0.448], ["Si", 0.1667, 0.6667, 0.4091], ["Si", 0.3333, 0.0, 0.4091], ["Si", 0.1667, 0.1667, 0.4091], ["Si", 0.3333, 0.5, 0.4091], ["Si", 0.5, 0.8333, 0.4091], ["Si", 0.5, 0.3333, 0.4091], ["Si", 0.6667, 0.6667, 0.4091], ["Si", 0.8333, 0.0, 0.4091], ["Si", 0.6667, 0.1667, 0.4091], ["Si", 0.8333, 0.5, 0.4091], ["Si", 0.0, 0.8333, 0.4091], ["Si", 0.0, 0.3333, 0.4091], ["C", 1.0, 0.5, 0.3963], ["C", 0.1667, 0.8333, 0.3963], ["C", 0.0, 0.0, 0.3963], ["C", 0.1667, 0.3333, 0.3963], ["C", 0.3333, 0.6667, 0.3963], ["C", 0.3333, 0.1667, 0.3963], ["C", 0.5, 0.5, 0.3963], ["C", 0.6667, 0.8333, 0.3963], ["C", 0.5, 1.0, 0.3963], ["C", 0.6667, 0.3333, 0.3963], ["C", 0.8333, 0.6667, 0.3963], ["C", 0.8333, 0.1667, 0.3963], ["Si", 1.0, 0.5, 0.3573], ["Si", 0.1667, 0.8333, 0.3573], ["Si", 0.0, 0.0, 0.3573], ["Si", 0.1667, 0.3333, 0.3573], ["Si", 0.3333, 0.6667, 0.3573], ["Si", 0.3333, 0.1667, 0.3573], ["Si", 0.5, 0.5, 0.3573], ["Si", 0.6667, 0.8333, 0.3573], ["Si", 0.5, 1.0, 0.3573], ["Si", 0.6667, 0.3333, 0.3573], ["Si", 0.8333, 0.6667, 0.3573], ["Si", 0.8333, 0.1667, 0.3573], ["C", 0.1667, 0.6667, 0.3443], ["C", 0.3333, 0.0, 0.3443], ["C", 0.1667, 0.1667, 0.3443], ["C", 0.3333, 0.5, 0.3443], ["C", 0.5, 0.8333, 0.3443], ["C", 0.5, 0.3333, 0.3443], ["C", 0.6667, 0.6667, 0.3443], ["C", 0.8333, 0.0, 0.3443], ["C", 0.6667, 0.1667, 0.3443], ["C", 0.8333, 0.5, 0.3443], ["C", 0.0, 0.8333, 0.3443], ["C", 0.0, 0.3333, 0.3443], ["H", 0.1667, 0.6667, 0.3222], ["H", 0.3333, 0.0, 0.3222], ["H", 0.1667, 0.1667, 0.3222], ["H", 0.3333, 0.5, 0.3222], ["H", 0.5, 0.8333, 0.3222], ["H", 0.5, 0.3333, 0.3222], ["H", 0.6667, 0.6667, 0.3222], ["H", 0.8333, 0.0, 0.3222], ["H", 0.6667, 0.1667, 0.3222], ["H", 0.8333, 0.5, 0.3222], ["H", 0.0, 0.8333, 0.3222], ["H", 0.0, 0.3333, 0.3222], ["Si", 0.9986, 0.5035, 0.9991], ["Si", 0.1684, 0.8355, 0.9993], ["Si", 0.0045, 0.0065, 0.9989], ["Si", 0.1667, 0.3338, 0.0001], ["Si", 0.3336, 0.669, 0.0015], ["Si", 0.333, 0.1678, 0.0004], ["Si", 0.4999, 0.5016, 1.0], ["Si", 0.6669, 0.837, 0.0], ["Si", 0.5028, 0.0016, 0.0001], ["Si", 0.6664, 0.3351, 0.0005], ["Si", 0.8349, 0.67, 0.0005], ["Si", 0.8325, 0.1701, 0.9991], ["C", 0.1654, 0.668, 0.0128], ["C", 0.3351, 0.001, 0.0127], ["C", 0.1679, 0.1694, 0.0136], ["C", 0.3333, 0.5009, 0.0136], ["C", 0.5007, 0.8348, 0.0136], ["C", 0.4996, 0.3353, 0.0128], ["C", 0.6672, 0.6693, 0.0123], ["C", 0.8353, 0.0037, 0.0122], ["C", 0.6675, 0.1684, 0.0133], ["C", 0.8337, 0.503, 0.0133], ["C", 0.0017, 0.8377, 0.0127], ["C", 0.9995, 0.3363, 0.0121], ["Si", 0.166, 0.6667, 0.0517], ["Si", 0.3336, 0.9999, 0.0516], ["Si", 0.1667, 0.167, 0.052], ["Si", 0.3332, 0.4997, 0.052], ["Si", 0.5003, 0.8338, 0.0521], ["Si", 0.4997, 0.3336, 0.0517], ["Si", 0.6667, 0.6671, 0.0516], ["Si", 0.8339, 0.0009, 0.0514], ["Si", 0.667, 0.1668, 0.0518], ["Si", 0.8337, 0.5005, 0.0519], ["Si", 0.0005, 0.8345, 0.0516], ["Si", 0.9996, 0.3338, 0.0514], ["C", 0.1667, 0.5, 0.0648], ["C", 0.3333, 0.8333, 0.0648], ["C", 0.1667, 1.0, 0.0648], ["C", 0.3333, 0.3333, 0.0648], ["C", 0.5, 0.6667, 0.0648], ["C", 0.5, 0.1667, 0.0648], ["C", 0.6667, 0.5, 0.0648], ["C", 0.8333, 0.8333, 0.0648], ["C", 0.6667, 1.0, 0.0648], ["C", 0.8333, 0.3333, 0.0648], ["C", 0.0, 0.6667, 0.0648], ["C", 0.0, 0.1667, 0.0648], ["Si", 0.1667, 0.5, 0.1038], ["Si", 0.3333, 0.8333, 0.1038], ["Si", 0.1667, 1.0, 0.1038], ["Si", 0.3333, 0.3333, 0.1038], ["Si", 0.5, 0.6667, 0.1038], ["Si", 0.5, 0.1667, 0.1038], ["Si", 0.6667, 0.5, 0.1038], ["Si", 0.8333, 0.8333, 0.1038], ["Si", 0.6667, 1.0, 0.1038], ["Si", 0.8333, 0.3333, 0.1038], ["Si", 0.0, 0.6667, 0.1038], ["Si", 0.0, 0.1667, 0.1038], ["C", 0.1667, 0.6667, 0.1168], ["C", 0.3333, 0.0, 0.1168], ["C", 0.1667, 0.1667, 0.1168], ["C", 0.3333, 0.5, 0.1168], ["C", 0.5, 0.8333, 0.1168], ["C", 0.5, 0.3333, 0.1168], ["C", 0.6667, 0.6667, 0.1168], ["C", 0.8333, 0.0, 0.1168], ["C", 0.6667, 0.1667, 0.1168], ["C", 0.8333, 0.5, 0.1168], ["C", 0.0, 0.8333, 0.1168], ["C", 0.0, 0.3333, 0.1168], ["Si", 0.1667, 0.6667, 0.1557], ["Si", 0.3333, 0.0, 0.1557], ["Si", 0.1667, 0.1667, 0.1557], ["Si", 0.3333, 0.5, 0.1557], ["Si", 0.5, 0.8333, 0.1557], ["Si", 0.5, 0.3333, 0.1557], ["Si", 0.6667, 0.6667, 0.1557], ["Si", 0.8333, 0.0, 0.1557], ["Si", 0.6667, 0.1667, 0.1557], ["Si", 0.8333, 0.5, 0.1557], ["Si", 0.0, 0.8333, 0.1557], ["Si", 0.0, 0.3333, 0.1557], ["C", 1.0, 0.5, 0.1686], ["C", 0.1667, 0.8333, 0.1686], ["C", 0.0, 0.0, 0.1686], ["C", 0.1667, 0.3333, 0.1686], ["C", 0.3333, 0.6667, 0.1686], ["C", 0.3333, 0.1667, 0.1686], ["C", 0.5, 0.5, 0.1686], ["C", 0.6667, 0.8333, 0.1686], ["C", 0.5, 1.0, 0.1686], ["C", 0.6667, 0.3333, 0.1686], ["C", 0.8333, 0.6667, 0.1686], ["C", 0.8333, 0.1667, 0.1686], ["Si", 1.0, 0.5, 0.2076], ["Si", 0.1667, 0.8333, 0.2076], ["Si", 0.0, 0.0, 0.2076], ["Si", 0.1667, 0.3333, 0.2076], ["Si", 0.3333, 0.6667, 0.2076], ["Si", 0.3333, 0.1667, 0.2076], ["Si", 0.5, 0.5, 0.2076], ["Si", 0.6667, 0.8333, 0.2076], ["Si", 0.5, 1.0, 0.2076], ["Si", 0.6667, 0.3333, 0.2076], ["Si", 0.8333, 0.6667, 0.2076], ["Si", 0.8333, 0.1667, 0.2076], ["C", 0.1667, 0.6667, 0.2206], ["C", 0.3333, 0.0, 0.2206], ["C", 0.1667, 0.1667, 0.2206], ["C", 0.3333, 0.5, 0.2206], ["C", 0.5, 0.8333, 0.2206], ["C", 0.5, 0.3333, 0.2206], ["C", 0.6667, 0.6667, 0.2206], ["C", 0.8333, 0.0, 0.2206], ["C", 0.6667, 0.1667, 0.2206], ["C", 0.8333, 0.5, 0.2206], ["C", 0.0, 0.8333, 0.2206], ["C", 0.0, 0.3333, 0.2206], ["H", 0.1667, 0.6667, 0.2426], ["H", 0.3333, 0.0, 0.2426], ["H", 0.1667, 0.1667, 0.2426], ["H", 0.3333, 0.5, 0.2426], ["H", 0.5, 0.8333, 0.2426], ["H", 0.5, 0.3333, 0.2426], ["H", 0.6667, 0.6667, 0.2426], ["H", 0.8333, 0.0, 0.2426], ["H", 0.6667, 0.1667, 0.2426], ["H", 0.8333, 0.5, 0.2426], ["H", 0.0, 0.8333, 0.2426], ["H", 0.0, 0.3333, 0.2426], ["O", 0.2406, 0.0944, 0.693], ["Nb", 0.2186, 0.2343, 0.7101], ["N", 0.83, 0.0051, 0.9197], ["N", 0.6762, 0.3341, 0.9658], ["O", 0.0354, 0.1615, 0.7828], ["O", 0.6505, 0.8236, 0.5974], ["Nb", 0.4712, 0.831, 0.8755], ["O", 0.6453, 0.1537, 0.9191], ["O", 0.0875, 0.798, 0.8424], ["O", 0.1163, 0.1241, 0.9126], ["Nb", 0.1431, 0.5045, 0.8945], ["O", 0.8539, 0.6694, 0.5984], ["N", 0.4787, 0.5073, 0.5996], ["Nb", 0.8665, 0.9922, 0.773], ["O", 0.4673, 0.3069, 0.6438], ["O", 0.5178, 0.8469, 0.9139], ["O", 0.681, 0.0436, 0.6952], ["O", 0.1534, 0.2192, 0.6451], ["O", 0.5572, 0.0989, 0.6539], ["Nb", 0.4964, 0.164, 0.6238], ["O", 0.1289, 0.7347, 0.6501], ["O", 0.9853, 0.0469, 0.8666], ["Ti", 0.4745, 0.1281, 0.8921], ["Ti", 0.9869, 0.1373, 0.6225], ["Nb", 0.2397, 0.2249, 0.7902], ["O", 0.6444, 0.548, 0.6925], ["O", 0.3242, 0.4314, 0.7875], ["Nb", 0.9714, 0.6679, 0.8689], ["O", 0.8226, 0.5393, 0.8429], ["N", 0.1561, 0.8296, 0.9639], ["O", 0.8172, 0.0111, 0.7384], ["O", 0.6377, 0.5655, 0.8085], ["O", 0.4407, 0.2806, 0.7831], ["Ti", 0.1983, 0.0092, 0.9433], ["O", 0.3549, 0.4379, 0.705], ["O", 0.3341, 0.0344, 0.9189], ["O", 0.286, 0.0223, 0.6393], ["O", 0.6647, 0.8511, 0.9663], ["Nb", 0.986, 0.6823, 0.9418], ["O", 0.1995, 0.0124, 0.7931], ["O", 0.9207, 0.9108, 0.8232], ["O", 0.323, 0.8964, 0.6904], ["O", 0.3339, 0.6628, 0.9678], ["O", 0.6767, 0.7154, 0.6437], ["Nb", 0.7894, 0.5119, 0.8], ["Nb", 0.4977, 0.9219, 0.6762], ["O", 0.1624, 0.316, 0.5988], ["Nb", 0.7897, 0.3298, 0.939], ["O", 0.9797, 0.6571, 0.7938], ["Nb", 0.7851, 0.6871, 0.6679], ["Nb", 0.0003, 0.6531, 0.6198], ["O", 0.8755, 0.7583, 0.8815], ["O", 0.7384, 0.9757, 0.8018], ["O", 0.0239, 0.0292, 0.9656], ["O", 0.4867, 0.0174, 0.5984], ["Ti", 0.9383, 0.9468, 0.9009], ["O", 0.8451, 0.6726, 0.9666], ["Nb", 0.0012, 0.1945, 0.9388], ["Nb", 0.1897, 0.2041, 0.8683], ["N", 0.1659, 0.3371, 0.9644], ["Nb", 0.498, 0.6753, 0.6199], ["O", 0.3026, 0.6629, 0.868], ["Nb", 0.3331, 0.349, 0.6273], ["Nb", 0.6489, 0.9785, 0.9402], ["O", 0.6467, 0.3099, 0.5999], ["Nb", 0.5285, 0.6192, 0.7095], ["O", 0.9844, 0.4681, 0.8653], ["O", 0.8617, 0.1694, 0.6], ["O", 0.65, 0.275, 0.8709], ["O", 0.3065, 0.5399, 0.9159], ["N", 0.4392, 0.9813, 0.8691], ["O", 0.3458, 0.6754, 0.5979], ["O", 0.4743, 0.7519, 0.7002], ["O", 0.0169, 0.8556, 0.924], ["O", 0.8337, 0.1699, 0.8461], ["O", 0.3456, 0.1892, 0.5981], ["Nb", 0.0366, 0.855, 0.8056], ["O", 0.1424, 0.8107, 0.5976], ["O", 0.8742, 0.0496, 0.6558], ["O", 0.2335, 0.2092, 0.7464], ["O", 0.0267, 0.1816, 0.704], ["O", 0.3771, 0.5181, 0.6466], ["N", 0.0028, 0.3461, 0.9173], ["O", 0.3619, 0.2132, 0.8785], ["O", 0.0035, 0.5068, 0.5989], ["Ti", 0.3304, 0.5082, 0.9516], ["N", 0.8338, 0.1742, 0.9627], ["O", 0.4769, 0.8158, 0.6463], ["O", 0.7687, 0.3324, 0.8097], ["O", 0.6995, 0.4755, 0.7659], ["O", 0.987, 0.5132, 0.965], ["O", 0.6472, 0.8641, 0.8561], ["O", 0.2182, 0.2129, 0.8294], ["O", 0.7472, 0.813, 0.6981], ["O", 0.5212, 0.9968, 0.9668], ["O", 0.8403, 0.509, 0.9206], ["Nb", 0.1866, 0.9192, 0.6682], ["O", 0.4883, 0.5057, 0.9662], ["O", 0.0944, 0.6645, 0.901], ["Ti", 0.8061, 0.9884, 0.838], ["Nb", 0.5216, 0.4832, 0.778], ["O", 0.9159, 0.8478, 0.7722], ["O", 0.321, 0.1528, 0.9671], ["O", 0.8481, 0.5769, 0.6486], ["O", 0.9815, 0.8543, 0.672], ["Nb", 0.8033, 0.3279, 0.849], ["Nb", 0.8377, 0.0168, 0.6938], ["O", 0.5471, 0.6154, 0.7477], ["O", 0.1834, 0.3695, 0.8723], ["O", 0.9982, 0.0091, 0.5994]]}, "structure_after_r2scan": {"lattice_angstrom": [[9.228, 5.328, 0.0], [-9.228, 5.328, 0.0], [0.0, 0.0, 48.517]], "sites_fractional": [["Si", 0.9999, 0.4977, 0.5641], ["Si", 0.1635, 0.8312, 0.5641], ["Si", 0.9987, 0.9989, 0.5648], ["Si", 0.1658, 0.331, 0.5648], ["Si", 0.3329, 0.6667, 0.5641], ["Si", 0.3327, 0.1685, 0.5644], ["Si", 0.4973, 0.4991, 0.5645], ["Si", 0.6648, 0.8324, 0.564], ["Si", 0.4969, 0.9998, 0.5649], ["Si", 0.6635, 0.3293, 0.5657], ["Si", 0.834, 0.6662, 0.5647], ["Si", 0.8357, 0.1653, 0.5661], ["C", 0.1657, 0.6654, 0.5517], ["C", 0.3304, 0.9995, 0.5522], ["C", 0.1653, 0.1651, 0.5517], ["C", 0.3305, 0.4985, 0.5515], ["C", 0.4987, 0.8345, 0.5516], ["C", 0.5005, 0.3336, 0.5518], ["C", 0.6668, 0.6654, 0.5521], ["C", 0.8325, 0.999, 0.5521], ["C", 0.6679, 0.1652, 0.5529], ["C", 0.8313, 0.4968, 0.5526], ["C", 0.9985, 0.8334, 0.5517], ["C", 0.9997, 0.3321, 0.5523], ["Si", 0.1666, 0.6663, 0.5128], ["Si", 0.3325, 0.9998, 0.5131], ["Si", 0.1665, 0.1662, 0.513], ["Si", 0.3325, 0.4994, 0.5129], ["Si", 0.4998, 0.8339, 0.5129], ["Si", 0.5004, 0.3336, 0.513], ["Si", 0.6668, 0.6662, 0.5131], ["Si", 0.8331, 0.9999, 0.5131], ["Si", 0.6672, 0.1663, 0.5135], ["Si", 0.8324, 0.4989, 0.5133], ["Si", 0.9996, 0.8337, 0.5129], ["Si", 0.9999, 0.333, 0.5131], ["C", 0.1667, 0.5, 0.5001], ["C", 0.3333, 0.8333, 0.5001], ["C", 0.1667, 1.0, 0.5001], ["C", 0.3333, 0.3333, 0.5001], ["C", 0.5, 0.6667, 0.5001], ["C", 0.5, 0.1667, 0.5001], ["C", 0.6667, 0.5, 0.5001], ["C", 0.8333, 0.8333, 0.5001], ["C", 0.6667, 1.0, 0.5001], ["C", 0.8333, 0.3333, 0.5001], ["C", 0.0, 0.6667, 0.5001], ["C", 0.0, 0.1667, 0.5001], ["Si", 0.1667, 0.5, 0.461], ["Si", 0.3333, 0.8333, 0.461], ["Si", 0.1667, 1.0, 0.461], ["Si", 0.3333, 0.3333, 0.461], ["Si", 0.5, 0.6667, 0.461], ["Si", 0.5, 0.1667, 0.461], ["Si", 0.6667, 0.5, 0.461], ["Si", 0.8333, 0.8333, 0.461], ["Si", 0.6667, 1.0, 0.461], ["Si", 0.8333, 0.3333, 0.461], ["Si", 0.0, 0.6667, 0.461], ["Si", 0.0, 0.1667, 0.461], ["C", 0.1667, 0.6667, 0.448], ["C", 0.3333, 0.0, 0.448], ["C", 0.1667, 0.1667, 0.448], ["C", 0.3333, 0.5, 0.448], ["C", 0.5, 0.8333, 0.448], ["C", 0.5, 0.3333, 0.448], ["C", 0.6667, 0.6667, 0.448], ["C", 0.8333, 0.0, 0.448], ["C", 0.6667, 0.1667, 0.448], ["C", 0.8333, 0.5, 0.448], ["C", 0.0, 0.8333, 0.448], ["C", 0.0, 0.3333, 0.448], ["Si", 0.1667, 0.6667, 0.4091], ["Si", 0.3333, 0.0, 0.4091], ["Si", 0.1667, 0.1667, 0.4091], ["Si", 0.3333, 0.5, 0.4091], ["Si", 0.5, 0.8333, 0.4091], ["Si", 0.5, 0.3333, 0.4091], ["Si", 0.6667, 0.6667, 0.4091], ["Si", 0.8333, 0.0, 0.4091], ["Si", 0.6667, 0.1667, 0.4091], ["Si", 0.8333, 0.5, 0.4091], ["Si", 0.0, 0.8333, 0.4091], ["Si", 0.0, 0.3333, 0.4091], ["C", 1.0, 0.5, 0.3963], ["C", 0.1667, 0.8333, 0.3963], ["C", 0.0, 0.0, 0.3963], ["C", 0.1667, 0.3333, 0.3963], ["C", 0.3333, 0.6667, 0.3963], ["C", 0.3333, 0.1667, 0.3963], ["C", 0.5, 0.5, 0.3963], ["C", 0.6667, 0.8333, 0.3963], ["C", 0.5, 1.0, 0.3963], ["C", 0.6667, 0.3333, 0.3963], ["C", 0.8333, 0.6667, 0.3963], ["C", 0.8333, 0.1667, 0.3963], ["Si", 1.0, 0.5, 0.3573], ["Si", 0.1667, 0.8333, 0.3573], ["Si", 0.0, 0.0, 0.3573], ["Si", 0.1667, 0.3333, 0.3573], ["Si", 0.3333, 0.6667, 0.3573], ["Si", 0.3333, 0.1667, 0.3573], ["Si", 0.5, 0.5, 0.3573], ["Si", 0.6667, 0.8333, 0.3573], ["Si", 0.5, 1.0, 0.3573], ["Si", 0.6667, 0.3333, 0.3573], ["Si", 0.8333, 0.6667, 0.3573], ["Si", 0.8333, 0.1667, 0.3573], ["C", 0.1667, 0.6667, 0.3443], ["C", 0.3333, 0.0, 0.3443], ["C", 0.1667, 0.1667, 0.3443], ["C", 0.3333, 0.5, 0.3443], ["C", 0.5, 0.8333, 0.3443], ["C", 0.5, 0.3333, 0.3443], ["C", 0.6667, 0.6667, 0.3443], ["C", 0.8333, 0.0, 0.3443], ["C", 0.6667, 0.1667, 0.3443], ["C", 0.8333, 0.5, 0.3443], ["C", 0.0, 0.8333, 0.3443], ["C", 0.0, 0.3333, 0.3443], ["H", 0.1667, 0.6667, 0.3222], ["H", 0.3333, 0.0, 0.3222], ["H", 0.1667, 0.1667, 0.3222], ["H", 0.3333, 0.5, 0.3222], ["H", 0.5, 0.8333, 0.3222], ["H", 0.5, 0.3333, 0.3222], ["H", 0.6667, 0.6667, 0.3222], ["H", 0.8333, 0.0, 0.3222], ["H", 0.6667, 0.1667, 0.3222], ["H", 0.8333, 0.5, 0.3222], ["H", 0.0, 0.8333, 0.3222], ["H", 0.0, 0.3333, 0.3222], ["Si", 0.9989, 0.5018, 0.9995], ["Si", 0.1682, 0.8337, 0.9995], ["Si", 0.0042, 0.0045, 0.9991], ["Si", 0.1666, 0.3316, 0.0005], ["Si", 0.3331, 0.6672, 0.0014], ["Si", 0.3326, 0.1652, 0.0003], ["Si", 0.5001, 0.5, 1.0], ["Si", 0.6672, 0.8349, 0.0003], ["Si", 0.5031, 0.9996, 0.0001], ["Si", 0.6666, 0.3334, 0.0004], ["Si", 0.8349, 0.6682, 0.0008], ["Si", 0.833, 0.1679, 0.9992], ["C", 0.1657, 0.6666, 0.0128], ["C", 0.3356, 0.9994, 0.0125], ["C", 0.1681, 0.1674, 0.0136], ["C", 0.3335, 0.4997, 0.0134], ["C", 0.5005, 0.8329, 0.0135], ["C", 0.4996, 0.3334, 0.0125], ["C", 0.6674, 0.6676, 0.0122], ["C", 0.8353, 0.0019, 0.0122], ["C", 0.6676, 0.1668, 0.0131], ["C", 0.8336, 0.5012, 0.0133], ["C", 0.0015, 0.8362, 0.0126], ["C", 0.9996, 0.3347, 0.0121], ["Si", 0.166, 0.6665, 0.0518], ["Si", 0.3337, 0.9995, 0.0516], ["Si", 0.1668, 0.1667, 0.052], ["Si", 0.3332, 0.4994, 0.0521], ["Si", 0.5001, 0.8333, 0.0521], ["Si", 0.4996, 0.3332, 0.0517], ["Si", 0.6667, 0.6668, 0.0517], ["Si", 0.8339, 0.0006, 0.0515], ["Si", 0.667, 0.1665, 0.0518], ["Si", 0.8336, 0.5001, 0.0519], ["Si", 0.0005, 0.8342, 0.0516], ["Si", 0.9995, 0.3335, 0.0515], ["C", 0.1667, 0.5, 0.0648], ["C", 0.3333, 0.8333, 0.0648], ["C", 0.1667, 1.0, 0.0648], ["C", 0.3333, 0.3333, 0.0648], ["C", 0.5, 0.6667, 0.0648], ["C", 0.5, 0.1667, 0.0648], ["C", 0.6667, 0.5, 0.0648], ["C", 0.8333, 0.8333, 0.0648], ["C", 0.6667, 1.0, 0.0648], ["C", 0.8333, 0.3333, 0.0648], ["C", 0.0, 0.6667, 0.0648], ["C", 0.0, 0.1667, 0.0648], ["Si", 0.1667, 0.5, 0.1038], ["Si", 0.3333, 0.8333, 0.1038], ["Si", 0.1667, 1.0, 0.1038], ["Si", 0.3333, 0.3333, 0.1038], ["Si", 0.5, 0.6667, 0.1038], ["Si", 0.5, 0.1667, 0.1038], ["Si", 0.6667, 0.5, 0.1038], ["Si", 0.8333, 0.8333, 0.1038], ["Si", 0.6667, 1.0, 0.1038], ["Si", 0.8333, 0.3333, 0.1038], ["Si", 0.0, 0.6667, 0.1038], ["Si", 0.0, 0.1667, 0.1038], ["C", 0.1667, 0.6667, 0.1168], ["C", 0.3333, 0.0, 0.1168], ["C", 0.1667, 0.1667, 0.1168], ["C", 0.3333, 0.5, 0.1168], ["C", 0.5, 0.8333, 0.1168], ["C", 0.5, 0.3333, 0.1168], ["C", 0.6667, 0.6667, 0.1168], ["C", 0.8333, 0.0, 0.1168], ["C", 0.6667, 0.1667, 0.1168], ["C", 0.8333, 0.5, 0.1168], ["C", 0.0, 0.8333, 0.1168], ["C", 0.0, 0.3333, 0.1168], ["Si", 0.1667, 0.6667, 0.1557], ["Si", 0.3333, 0.0, 0.1557], ["Si", 0.1667, 0.1667, 0.1557], ["Si", 0.3333, 0.5, 0.1557], ["Si", 0.5, 0.8333, 0.1557], ["Si", 0.5, 0.3333, 0.1557], ["Si", 0.6667, 0.6667, 0.1557], ["Si", 0.8333, 0.0, 0.1557], ["Si", 0.6667, 0.1667, 0.1557], ["Si", 0.8333, 0.5, 0.1557], ["Si", 0.0, 0.8333, 0.1557], ["Si", 0.0, 0.3333, 0.1557], ["C", 1.0, 0.5, 0.1686], ["C", 0.1667, 0.8333, 0.1686], ["C", 0.0, 0.0, 0.1686], ["C", 0.1667, 0.3333, 0.1686], ["C", 0.3333, 0.6667, 0.1686], ["C", 0.3333, 0.1667, 0.1686], ["C", 0.5, 0.5, 0.1686], ["C", 0.6667, 0.8333, 0.1686], ["C", 0.5, 1.0, 0.1686], ["C", 0.6667, 0.3333, 0.1686], ["C", 0.8333, 0.6667, 0.1686], ["C", 0.8333, 0.1667, 0.1686], ["Si", 1.0, 0.5, 0.2076], ["Si", 0.1667, 0.8333, 0.2076], ["Si", 0.0, 0.0, 0.2076], ["Si", 0.1667, 0.3333, 0.2076], ["Si", 0.3333, 0.6667, 0.2076], ["Si", 0.3333, 0.1667, 0.2076], ["Si", 0.5, 0.5, 0.2076], ["Si", 0.6667, 0.8333, 0.2076], ["Si", 0.5, 1.0, 0.2076], ["Si", 0.6667, 0.3333, 0.2076], ["Si", 0.8333, 0.6667, 0.2076], ["Si", 0.8333, 0.1667, 0.2076], ["C", 0.1667, 0.6667, 0.2206], ["C", 0.3333, 0.0, 0.2206], ["C", 0.1667, 0.1667, 0.2206], ["C", 0.3333, 0.5, 0.2206], ["C", 0.5, 0.8333, 0.2206], ["C", 0.5, 0.3333, 0.2206], ["C", 0.6667, 0.6667, 0.2206], ["C", 0.8333, 0.0, 0.2206], ["C", 0.6667, 0.1667, 0.2206], ["C", 0.8333, 0.5, 0.2206], ["C", 0.0, 0.8333, 0.2206], ["C", 0.0, 0.3333, 0.2206], ["H", 0.1667, 0.6667, 0.2426], ["H", 0.3333, 0.0, 0.2426], ["H", 0.1667, 0.1667, 0.2426], ["H", 0.3333, 0.5, 0.2426], ["H", 0.5, 0.8333, 0.2426], ["H", 0.5, 0.3333, 0.2426], ["H", 0.6667, 0.6667, 0.2426], ["H", 0.8333, 0.0, 0.2426], ["H", 0.6667, 0.1667, 0.2426], ["H", 0.8333, 0.5, 0.2426], ["H", 0.0, 0.8333, 0.2426], ["H", 0.0, 0.3333, 0.2426], ["O", 0.2403, 0.092, 0.6926], ["Nb", 0.2183, 0.2308, 0.7097], ["N", 0.8325, 0.0002, 0.9196], ["N", 0.6794, 0.331, 0.9656], ["O", 0.0388, 0.1563, 0.7838], ["O", 0.6495, 0.8197, 0.5974], ["Nb", 0.4799, 0.8218, 0.8759], ["O", 0.6496, 0.1505, 0.919], ["O", 0.103, 0.7901, 0.8406], ["O", 0.1192, 0.1187, 0.9125], ["Nb", 0.1481, 0.4968, 0.8943], ["O", 0.854, 0.6675, 0.5984], ["N", 0.4784, 0.5045, 0.5995], ["Nb", 0.8736, 0.9838, 0.7725], ["O", 0.4654, 0.3036, 0.6438], ["O", 0.5226, 0.8407, 0.9142], ["O", 0.6824, 0.039, 0.6954], ["O", 0.1526, 0.216, 0.6448], ["O", 0.559, 0.1, 0.6539], ["Nb", 0.4965, 0.1623, 0.6232], ["O", 0.1281, 0.7306, 0.65], ["O", 0.9908, 0.0428, 0.8658], ["Ti", 0.4801, 0.1196, 0.8926], ["Ti", 0.9873, 0.1359, 0.6214], ["Nb", 0.243, 0.2201, 0.7894], ["O", 0.6454, 0.5446, 0.6926], ["O", 0.3311, 0.4271, 0.788], ["Nb", 0.9839, 0.6627, 0.8675], ["O", 0.8319, 0.5338, 0.8419], ["N", 0.1557, 0.8277, 0.9639], ["O", 0.8235, 0.0039, 0.7383], ["O", 0.6405, 0.5547, 0.8084], ["O", 0.443, 0.2757, 0.7797], ["Ti", 0.1995, 0.0042, 0.9431], ["O", 0.3571, 0.434, 0.7058], ["O", 0.3349, 0.0258, 0.9184], ["O", 0.2851, 0.0174, 0.639], ["O", 0.6665, 0.8477, 0.9664], ["Nb", 0.9844, 0.6764, 0.9423], ["O", 0.2095, 0.0099, 0.7925], ["O", 0.9306, 0.8989, 0.8228], ["O", 0.3242, 0.8931, 0.6902], ["O", 0.3301, 0.6578, 0.9676], ["O", 0.6748, 0.7083, 0.6436], ["Nb", 0.793, 0.5038, 0.7994], ["Nb", 0.5003, 0.9237, 0.6757], ["O", 0.161, 0.3139, 0.5987], ["Nb", 0.7925, 0.3267, 0.9393], ["O", 0.9823, 0.6483, 0.7927], ["Nb", 0.7857, 0.6808, 0.6675], ["Nb", 0.0009, 0.6516, 0.6191], ["O", 0.8934, 0.7568, 0.8797], ["O", 0.7436, 0.9575, 0.8018], ["O", 0.0228, 0.0264, 0.9655], ["O", 0.4865, 0.0151, 0.5984], ["Ti", 0.9437, 0.945, 0.9009], ["O", 0.8444, 0.6677, 0.9666], ["Nb", 0.0053, 0.1907, 0.9398], ["Nb", 0.1965, 0.198, 0.8677], ["N", 0.1655, 0.3327, 0.9646], ["Nb", 0.4973, 0.6721, 0.6197], ["O", 0.3107, 0.6582, 0.8677], ["Nb", 0.3322, 0.3462, 0.6271], ["Nb", 0.652, 0.9751, 0.9407], ["O", 0.646, 0.3085, 0.5998], ["Nb", 0.5304, 0.6173, 0.7091], ["O", 0.992, 0.4596, 0.8642], ["O", 0.8604, 0.1675, 0.5998], ["O", 0.6581, 0.2702, 0.8702], ["O", 0.3142, 0.5362, 0.9155], ["N", 0.4519, 0.9756, 0.8694], ["O", 0.3461, 0.673, 0.5978], ["O", 0.4772, 0.7496, 0.6998], ["O", 0.0162, 0.8486, 0.9239], ["O", 0.8349, 0.1584, 0.8452], ["O", 0.3444, 0.1866, 0.5982], ["Nb", 0.0488, 0.8492, 0.8048], ["O", 0.1432, 0.8098, 0.5977], ["O", 0.8721, 0.045, 0.6549], ["O", 0.2263, 0.1998, 0.7461], ["O", 0.0266, 0.1784, 0.7031], ["O", 0.3756, 0.5149, 0.6465], ["N", 0.0074, 0.3413, 0.9169], ["O", 0.3651, 0.2041, 0.8782], ["O", 0.0034, 0.5041, 0.5988], ["Ti", 0.331, 0.5056, 0.9517], ["N", 0.8359, 0.1705, 0.9625], ["O", 0.4807, 0.8158, 0.6463], ["O", 0.771, 0.3236, 0.8089], ["O", 0.7031, 0.4696, 0.7653], ["O", 0.9887, 0.5103, 0.9651], ["O", 0.6576, 0.8541, 0.857], ["O", 0.2265, 0.2086, 0.8288], ["O", 0.7485, 0.8098, 0.6976], ["O", 0.5224, 0.9938, 0.9666], ["O", 0.8442, 0.5058, 0.9203], ["Nb", 0.1862, 0.9142, 0.6678], ["O", 0.4878, 0.502, 0.9661], ["O", 0.0997, 0.6567, 0.9003], ["Ti", 0.8132, 0.978, 0.8379], ["Nb", 0.5267, 0.4792, 0.7771], ["O", 0.9305, 0.8456, 0.7709], ["O", 0.3196, 0.1476, 0.9668], ["O", 0.8498, 0.5722, 0.6485], ["O", 0.9812, 0.8518, 0.6714], ["Nb", 0.8097, 0.3195, 0.8483], ["Nb", 0.8398, 0.013, 0.6927], ["O", 0.5531, 0.6142, 0.7475], ["O", 0.1925, 0.3639, 0.8721], ["O", 0.9981, 0.0064, 0.5991]]}, "definitions": "The barrier for holes is the channel's valence edge less the insulator's, and that for electrons is the insulator's conduction edge less the channel's. By our own rule, the glass's valence edge passes over one filled level for every 20 anions, which in oxides usually puts it 0.2 to 0.7 eV under the highest, and with nitrogen can put it further. Its conduction edge passes over up to as many empty levels that are spread over fewer than ten atoms.", "run_times": ["r²SCAN and HSE06 on the channel's crystal (8 atoms): 8 s on 16 vCPUs (Intel Xeon).", "melt, quench and vibrations of the glass with PET-MAD, 6 runs (102 atoms): 1,437 to 2,042 s each on 4 vCPUs (AMD EPYC, Intel Xeon).", "r²SCAN relaxation of the glass in the DFT code, 6 runs (102 atoms): 473 to 756 s each on 16 vCPUs (AMD EPYC, Intel Xeon).", "levels of the glass in the DFT code, once with HSE06 and twice with dielectric-dependent PBE0, 6 runs (102 atoms): 294 to 626 s each on 16 vCPUs (AMD EPYC, Intel Xeon).", "melt and quench of the insulator on the channel with PET-MAD, 10 runs (278 atoms): 793 to 4,846 s each on 16 vCPUs (AMD EPYC, Intel Xeon).", "r²SCAN relaxation of the stack in the DFT code, 10 runs (374 atoms): 281 to 1,513 s each on 16 vCPUs (AMD EPYC, Intel Xeon)."]}